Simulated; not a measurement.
{"formula": "C16H6AuCuF10N2", "space_group": "P1", "property": "Bader charges", "method": {"name": "r²SCAN+rVV10, with Bader's analysis of the density", "program": "our DFT code", "known_error": "In our tests on over 100 crystals, our DFT code's and VASP's mean charges of an element differed by 0.01 e in the median, and by about 0.3 e at most, in perchlorates, where our DFT code's match a calculation with all the electrons."}, "notes": ["Sites are numbered by element in the order of the structure's list, and are given only where an element's atoms differ by 0.05 e or more.", "A Bader charge is not an oxidation state: in a salt it's usually smaller, and in an alloy it also counts how the atoms share the space.", "Our own script averages the atoms' charges, and gives any maximum of the density on a bond between two like atoms of a non-metal or metalloid to those atoms.", "The values leave out spin–orbit coupling.", "The remaining notes are on the crystal's structure and ground state.", "r²SCAN+rVV10 puts Cu's and Ag's filled d levels too high, so such a compound's gap is typically 0.6 to 1.1 eV too narrow, and can close."], "structure": {"cell": {"a": 6.357, "b": 7.461, "c": 8.744, "alpha": 83.52, "beta": 88.26, "gamma": 78.82}, "sites": [["Cu", "1a", 0.0013, -0.0016, 0.0004], ["Au", "1a", 0.4398, 0.9968, 0.9951], ["C", "1a", 0.0936, 0.6344, 0.8821], ["C", "1a", 0.1389, 0.4686, 0.8087], ["C", "1a", 0.1689, 0.1076, 0.5111], ["C", "1a", 0.2042, 0.9322, 0.4661], ["C", "1a", 0.2077, 0.2523, 0.4067], ["C", "1a", 0.2828, 0.2174, 0.2608], ["C", "1a", 0.2759, 0.9053, 0.3176], ["C", "1a", 0.32, 0.0444, 0.2096], ["C", "1a", 0.5655, 0.949, 0.7821], ["C", "1a", 0.6041, 0.7772, 0.729], ["C", "1a", 0.6134, 0.0891, 0.6769], ["C", "1a", 0.6871, 0.0646, 0.5283], ["C", "1a", 0.6817, 0.7445, 0.5829], ["C", "1a", 0.7397, 0.525, 0.1753], ["C", "1a", 0.7221, 0.8905, 0.4808], ["C", "1a", 0.8069, 0.3574, 0.1062], ["N", "1a", 0.0547, 0.7695, 0.9383], ["N", "1a", 0.8692, 0.2217, 0.0541], ["H", "1a", -0.0103, 0.4359, 0.7712], ["H", "1a", 0.2427, 0.4875, 0.7091], ["H", "1a", 0.2212, 0.3544, 0.8881], ["H", "1a", 0.6292, 0.5034, 0.2702], ["H", "1a", 0.6586, 0.6343, 0.0912], ["H", "1a", 0.88, 0.5666, 0.2192], ["F", "1a", 0.0958, 0.1386, 0.6524], ["F", "1a", 0.173, 0.4224, 0.4495], ["F", "1a", 0.17, 0.7905, 0.566], ["F", "1a", 0.303, 0.7315, 0.2808], ["F", "1a", 0.3157, 0.365, 0.1643], ["F", "1a", 0.5855, 0.2622, 0.7157], ["F", "1a", 0.5663, 0.6284, 0.822], ["F", "1a", 0.7153, 0.5755, 0.5376], ["F", "1a", 0.7219, 0.2078, 0.4302], ["F", "1a", 0.7954, 0.8621, 0.339]], "relaxed_in": "r²SCAN+rVV10", "starting_structure": "a measured one from the Crystallography Open Database"}, "values": {"mean_charges_e": {"Cu": 0.78, "Au": 0.14, "C": 0.49, "N": -1.39, "H": 0.13, "F": -0.68}, "charges_of_unlike_sites_e": {"C1": 0.99, "C2": 0.08, "C3": 0.62, "C4": 0.6, "C5": 0.61, "C6": 0.52, "C7": 0.53, "C8": 0.0, "C9": 0.01, "C10": 0.51, "C11": 0.53, "C12": 0.59, "C13": 0.6, "C14": 0.08, "C15": 0.62, "C16": 0.99}, "mean_basin_volumes_Å3": {"Cu": 16.2, "Au": 28.2, "C": 8.4, "N": 18.6, "H": 5.6, "F": 15.2}}, "ground_state": {"method": "r²SCAN+rVV10", "program": "our DFT code", "energy_above_hull_meV_per_atom": 397, "magnetic_order": "none"}, "notes_on_the_results": {"notes": ["The remaining notes are on the crystal's structure and ground state.", "Its volume ends 8% smaller than in the measured structure from which it began. The calculation leaves out thermal and zero-point expansion."]}, "run_times": {"this_property": ["Our DFT code, r²SCAN+rVV10 single point with Bader charges (36 atoms, 100 k-points): 44 s on 16 vCPUs (AMD EPYC)."]}}